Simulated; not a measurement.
{"formula": "CaNi2(PO4)2", "space_group": "C2/c", "property": "effective masses", "method": {"name": "r²SCAN+U without spin–orbit coupling or phonons, as the bare bands' conductivity masses, averaged over each edge's carriers at 300 K", "program": "The DFT code and BoltzTraP2 26.3.1"}, "notes": ["A carrier's mass is the harmonic mean over directions.", "The distance to the next band is the least at one k-point, among the states within 0.1 eV of the edge.", "The masses are averaged over magnetic domains.", "The moments are held in their order, which a real crystal may have lost at 300 K. Another order, even of nearly the same energy, can halve or double a heavy mass.", "Values are capped at 50 mₑ. A heavier mass is only rough, and the interpolation's noise can make it far too light.", "These masses can depend strongly on the U, and with the same U two codes differed by a quarter in one of our tests. Real carriers in such a crystal may hop as small polarons, which are left out.", "The remaining notes are on the crystal's structure and ground state.", "In our tests on oxides of divalent Mn or Ni, the gap in r²SCAN with a U was mostly too narrow, by up to 1.8 eV.", "r²SCAN+U can choose the wrong magnetic order, or give one to a crystal that really has none."], "caution": "Some of these results are doubtful; see the notes after them.", "structure": {"cell": {"a": 16.704, "b": 4.939, "c": 16.78, "beta": 117.89}, "sites": [["Ca", "8f", 0.1561, 0.1635, 0.1439], ["Ni", "4c", 0.25, 0.25, 0], ["Ni", "4e", 0, 0.1386, 0.25], ["Ni", "8f", 0.0955, 0.205, 0.4603], ["P", "8f", 0.0144, 0.2927, 0.6117], ["P", "8f", 0.217, 0.223, 0.3688], ["O", "8f", 0.0219, 0.3975, 0.1293], ["O", "8f", 0.0537, 0.1248, 0.6982], ["O", "8f", 0.0861, 0.2177, 0.9515], ["O", "8f", 0.0726, 0.2212, 0.5654], ["O", "8f", 0.119, 0.2389, 0.3545], ["O", "8f", 0.2253, 0.3222, 0.2877], ["O", "8f", 0.2237, 0.0873, 0.5505], ["O", "8f", 0.2465, 0.4344, 0.1038]], "relaxed_in": "r²SCAN+U (U = 2.4 eV on Ni)", "starting_structure": "a calculated one from the Materials Project"}, "values": {"electron_mass_mₑ": "over 50", "electron_masses_by_direction_mₑ": {"at 9° from a": "over 50", "at 9° from the normal to the ab plane": "over 50", "along b": "over 50"}, "electron_density_of_states_mass_mₑ": 22, "effective_density_of_conduction_states_at_300_K_per_cm3": 2.5e+21, "distance_to_the_next_conduction_band_of_its_spin_eV": 0.0, "hole_mass_mₑ": 9.0, "hole_masses_by_direction_mₑ": {"along b": 4.9, "at 5° from a": 9.4, "at 5° from the normal to the ab plane": 47}, "hole_density_of_states_mass_mₑ": 6.2, "effective_density_of_valence_states_at_300_K_per_cm3": 3.9e+20, "distance_to_the_next_valence_band_of_its_spin_eV": 0.01}, "ground_state": {"method": "r²SCAN+U", "program": "dft", "energy_above_hull_meV_per_atom": 12, "magnetic_order": "antiferromagnetic"}, "notes_on_the_results": {"notes": ["Electrons: 510 mₑ at 9° from a, 2600 at 9° from the normal to the ab plane and 3600 along b, with a harmonic mean of 1100. Their density-of-states mass, with all bands and valleys, is 21.6 mₑ. At the edge's own wavevector, the next band of its spin lies 0.01 eV higher. Among the states within 0.1 eV of the edge, that vertical distance falls to zero.", "The magnetic cell is twice as large as the crystal's primitive cell. That folds the bands, so the next band can be the same one, brought from another wavevector.", "A check of the slopes at some points suggests that the interpolation makes the electrons about 8% too heavy."], "on_the_method": {"known_error": "We have no test on magnets or on bands as narrow as its electrons' and holes', whose masses depend strongly on the functional and the U, and whose real carriers often hop as small polarons."}}, "run_times": {"this_property": ["r²SCAN+U single point with band energies, 10 runs (104 atoms, 60 k-points, spin-polarised): from 2.9 min (bands at 1 k-point) to 10 min (bands at 104 k-points) on 16 vCPUs (AMD EPYC), summing to 73 min.", "BoltzTraP2, band interpolation and Boltzmann transport (104 atoms, 34 bands, 183 irreducible k-points): 5 s on 4 vCPUs (AMD EPYC).", "Together these used 19 vCPU-hours."]}}